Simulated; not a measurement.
{"formula": "Fe2Pt", "space_group": "P6_3/mmc", "property": "magnetic ground state among collinear orders", "method": {"name": "r²SCAN", "program": "dft", "known_error": "On metals of V to Ni other than oxides and halides in our tests, it told rightly whether a magnet has a net moment or is an antiferromagnet in 82 of 96, made strong magnets' net moments 14% too large on average, and gave moments to 13 of 22 that have no magnetic order. Its competing phases and elements may have used any of our builds. Put on one zero, their energies agreed within 0.13 meV per atom in nine of ten, but about one magnetic run in fifty ended in another state."}, "notes": ["The moments are spins alone, and a site's is that within a sphere whose radius is about 0.4 of its atom's shortest bond.", "A label such as Fe1 counts that element's sites, in the structure's order.", "The values with spin–orbit coupling rest on a further run, with no atom moved and the spins started along c. All the others leave it out.", "Moments that are too large can reverse the polarisation's sign, as they do in iron.", "r²SCAN puts the magnetic metals Cr, Fe and Co too low in energy beside many of their compounds, so one that has been made can seem unstable, most of all where that element is among its competing phases.", "In our tests r²SCAN made most magnetic metals' net moments too large, a few by over half. A weak moment can be several times too large, and even a large one may not be real."], "caution": "Some of these results are doubtful; see the notes after them.", "values": {"magnetic_order": "ferromagnetic", "kind_of_order_is_decided_in_this_method": true, "net_moment_μB_per_formula_unit": 5.92, "magnetisation_T": 1.78, "site_moments_μB": {"Fe1": 2.68, "Fe2": 2.92, "Pt": 0.38}, "spin_polarisation_at_fermi_level_percent": -52, "with_spin_orbit": {"sizes_of_spin_moments_μB": {"Fe": {"from": 2.69, "to": 2.93}, "Pt": 0.37}, "net_spin_moment_μB_per_formula_unit": 5.93}, "without_it_on_the_same_k_points": {"sizes_of_spin_moments_μB": {"Fe": {"from": 2.7, "to": 2.93}, "Pt": 0.38}, "net_spin_moment_μB_per_formula_unit": 5.96}, "list_of_orders": [{"order": "parallel spins", "energy_meV_per_magnetic_atom": 0}, {"order": "spins opposed in 2/3 of the Fe2–Fe2 pairs at 2.38 Å and none of the Fe1–Fe2 pairs at 2.40 Å", "energy_meV_per_magnetic_atom": 121}, {"order": "spins opposed in none of the Fe2–Fe2 pairs at 2.38 Å and half of the Fe1–Fe2 pairs at 2.40 Å", "energy_meV_per_magnetic_atom": 159}]}, "structure": {"cell": {"a": 4.805, "c": 7.772}, "sites": [["Fe", "2a", 0, 0, 0], ["Fe", "6h", 0.1683, 0.3366, 0.25], ["Pt", "4f", "1/3", "2/3", 0.5603]], "relaxed_in": "r²SCAN", "starting_structure": "a calculated one from the Alexandria database"}, "ground_state": {"method": "r²SCAN", "program": "dft", "energy_above_hull_meV_per_atom": 121}, "notes_on_the_results": {"notes": ["By their coarse meshes of k-points, the list's energies can be several meV off.", "The polarisation is averaged over about 0.1 eV, and is negative since it favours the minority spin.", "Another structure of this formula, one from Alexandria in space group I4_1/amd, lies 86 meV per atom below the crystal.", "This is the lowest state found from 12 collinear starts. The list's distances and energies, per Fe, are from rougher runs with fewer k-points, on the structure relaxed from parallel spins. With the two compared states relaxed and with the full k-points, the best other state lies 115 meV per Fe higher. The list leaves out further states, from +207 up."]}}